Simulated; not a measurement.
{"material": "amorphous Hf₂Si₂O₅N₂", "defect": "Nb in place of Hf", "method": "These results are calculated by density functional theory, in the hybrid HSE06 unless a key names another functional. The film is modelled by 6 periodic cells, with no surface, which were chosen from 12 for a low energy, a wide gap and few dangling bonds. First the learned potential PET-MAD-S 1.6 quenched them from the melt at about 70 K/ps, with springs to keep hot anions from pairing. r²SCAN then aged each by keeping whichever of over 100 local disturbances lowered it, and r²SCAN+rVV10 relaxed it to zero stress. Plain r²SCAN then relaxed its atoms once more. Each site is a random Hf atom of a cell. The film only relaxes about the defect, and isn't melted or annealed with it, so an impurity that was there during growth may be bonded otherwise. Our plane-wave PAW DFT code relaxed each charge at fixed volume and spin, first in r²SCAN (500 eV) from distorted starts and from the neighbouring charges' structures, and then in HSE06 (450 eV) from the best of those, at Γ. Spin–orbit coupling and zero-point motion are left out. Charged cells have Kumagai and Oba's correction, and vertical levels that of Gake et al., both in our own code, with the film's dielectric constants from perturbation theory in r²SCAN, at Γ in one to three of its cells.", "known_error": "In our tests, mostly on vacancies, H and main-group guests in oxides and nitrides, a site's thermodynamic level in HSE06 moved by 0.05 eV in VASP at the same structures (root mean square), by 0.2 in a cell four times as large, and by 0.2 with 60% more starts, which moved a mean of six sites by 0.1. Most hardly moved, and a few by 1 eV or more. Those starts moved HSE06's vertical levels by 0.4 eV, and formation energies in both HSE06 and r²SCAN by 0.2, apart from two sites in Si₃N₄. Where we compared them, HSE06's gaps of such cells lay from about 1.5 eV under measured ones (SiO₂ and AlN) to about 1 over (Nb₂O₅), so whether a level near an edge is in a real film's gap isn't settled.", "check_against_measurements": "We found no measured level of an identified defect in an amorphous nitride. In HSE06, eleven vertical levels in amorphous oxides were 0.9 eV from measured absorption, photoemission and detrapping energies (root mean square), which misses our bar of 0.6, though an absorption also has the attraction that these leave out. The error in a change was 1.2 eV, against 2.1 for predicting none. HSE06's thermodynamic levels in two silicate glasses failed against redox potentials in melts: under 80% of pairs were in order, and changes were worse than predicting none. A melt compensates each charge and these cells don't, and the errors follow the defect's charge, by about 1 eV for each unit.", "definitions": "A level is the Fermi level at which two relaxed charges are equal in energy, whatever barrier lies between them. A vertical level keeps the atoms of its first charge, and has no attraction between electron and hole. Each method's edges are its own highest filled and lowest empty levels of the same cell with nothing added. They can be tail states, and they and the film's own traps can lie on the miscoordinated atoms that a fast quench leaves. U is the level at which a charge gains an electron less that at which it loses one. It is given only at sites where every carrier is on or beside the defect, and the spin on the Nb changes in both steps with no bond between anions made or broken, so its mean needn't be the difference of the mean levels. A carrier counts as spread if under about half of it lies in a sphere of 15 atoms' volume. So small a cell can't hold a shallow, hydrogen-like state. A state with no unpaired electron is spin-restricted. Each method has its own state of each charge, which is the lowest that it found, except that one with a spread carrier has to be 0.7 eV lower to count, and one with a carrier trapped elsewhere 0.5 eV. Charges that weren't tried can be lower, as the film itself can trap further carriers. A bond is any contact within 0.45 Å of the covalent radii's sum that no third atom bridges at over 80°. Formation energies have the Fermi level at the method's own valence edge, and exchange atoms with bcc Nb and hcp Hf. They leave out what the glass itself gained, where undoing the defect shows a gain. If the Nb held all the change, its formal valence would be the charge plus 4. An atom's spin or share is that in its Voronoi cell.", "charges_tried": ["+1", "0", "−1"], "site": "1 of 6", "place_angstrom": [0.44, 8.53, 8.6], "bonds_of_the_Hf_that_was_there_in_r2scan": "O at 2.03, O at 2.06, N at 2.09, O at 2.18, O at 2.19, N at 2.34 Å", "the_host_cells_atoms_by_number_of_bonds_in_r2scan": {"Hf": {"5": 2, "6": 12, "7": 4, "8": 2}, "N": {"3": 13, "4": 7}, "O": {"2": 14, "3": 32, "4": 4}, "Si": {"4": 19, "5": 1}}, "structure_before_relaxing_made_from_the_r2scan_host": {"lattice_angstrom": [[10.863, -0.011, -0.057], [-0.015, 11.334, -0.1], [-0.055, -0.101, 10.907]], "positions_angstrom": {"Hf1": [5.56, 5.99, 1.09], "Hf2": [10.49, 3.2, 0.88], "Hf3": [9.52, 10.22, 4.13], "Hf4": [1.74, 9.05, 3.22], "Hf5": [0.62, 1.36, 3.34], "Hf6": [5.23, 2.88, 7.37], "Hf7": [8.93, 10.75, 7.78], "Hf8": [5.59, 2.89, 0.11], "Hf9": [8.07, 7.49, 9.51], "Hf10": [2.62, 6.98, -0.05], "Hf11": [9.38, 11.02, 0.49], "Hf12": [0.85, 6.94, 5.87], "Hf13": [4.26, 0.03, 8.98], "Hf14": [10.67, 5.39, 9.51], "Hf15": [6.47, 11.1, 5.69], "Hf16": [3.27, 2.99, 2.27], "Hf17": [4.59, 8.29, 8.82], "Hf18": [2.56, 3.46, 9.36], "Hf19": [7.2, 9.18, 2.26], "N20": [7.0, 2.75, 9.11], "N21": [5.1, 4.14, 2.03], "N22": [2.23, 5.58, 9.17], "N23": [4.67, 9.85, 10.13], "N24": [9.68, 6.85, 2.06], "N25": [2.04, 5.26, 6.29], "N26": [10.22, 7.36, 10.27], "N27": [6.91, 11.38, 7.78], "N28": [9.02, 3.53, 5.25], "N29": [5.99, 0.71, 10.44], "N30": [1.25, 2.93, 7.61], "N31": [9.37, 4.76, 0.18], "N32": [6.93, 4.03, 6.92], "N33": [4.03, 9.88, 7.51], "N34": [10.29, 5.86, 4.64], "N35": [5.71, 10.43, 1.79], "N36": [9.92, 0.91, 4.51], "N37": [3.99, 7.01, 7.16], "N38": [10.77, 8.49, 4.27], "N39": [1.44, 8.73, 6.78], "O40": [5.97, 8.06, 5.44], "O41": [4.52, 6.98, 10.51], "O42": [7.49, 5.12, 2.25], "O43": [2.63, 1.54, 3.88], "O44": [8.59, 0.45, 9.8], "O45": [7.48, 9.78, 0.13], "O46": [3.98, 4.35, 7.9], "O47": [4.36, 6.35, 4.48], "O48": [6.58, 3.48, 4.19], "O49": [6.21, 7.43, 2.85], "O50": [7.31, 10.29, 3.91], "O51": [8.21, 5.63, 8.79], "O52": [10.8, 1.52, 9.41], "O53": [7.52, 6.92, 0.5], "O54": [7.28, 5.79, 4.95], "O55": [7.12, 2.6, 1.53], "O56": [4.32, 2.18, 9.01], "O57": [5.87, 4.69, 10.51], "O58": [2.36, 0.46, 9.53], "O59": [0.76, 3.68, 10.27], "O60": [2.21, 8.35, 9.6], "O61": [2.5, 11.21, 5.72], "O62": [3.27, 2.7, 5.91], "O63": [0.99, 5.91, 0.66], "O64": [4.84, 1.06, 6.47], "O65": [6.5, 8.06, 8.6], "O66": [8.31, 7.91, 4.08], "O67": [3.19, 10.23, 2.58], "O68": [10.83, 6.69, 7.71], "O69": [9.93, 1.3, 1.49], "O70": [3.46, 3.32, 0.24], "O71": [1.38, 2.49, 1.76], "O72": [0.21, 10.65, 8.16], "O73": [9.12, 9.87, 2.11], "O74": [4.37, 1.33, 1.89], "O75": [9.16, 8.94, 8.51], "O76": [7.44, 1.4, 5.53], "O77": [3.6, 6.52, 1.88], "O78": [3.47, 8.83, 5.09], "O79": [0.75, 3.29, 4.92], "O80": [4.76, 11.59, 4.2], "O81": [8.56, 10.22, 5.97], "O82": [10.22, 3.71, 2.81], "O83": [2.68, 4.52, 3.42], "O84": [9.56, 3.7, 8.35], "O85": [0.22, 10.55, 10.66], "O86": [1.2, 8.28, 1.44], "O87": [1.98, 7.05, 3.89], "O88": [0.59, 10.74, 3.11], "O89": [9.6, 1.49, 7.09], "Si90": [9.81, 7.2, 3.74], "Si91": [3.15, 6.04, 3.4], "Si92": [1.84, 3.57, 6.14], "Si93": [4.4, 7.53, 5.61], "Si94": [0.8, 0.15, 9.53], "Si95": [2.78, 9.71, 6.39], "Si96": [9.0, 1.84, 5.51], "Si97": [4.45, 11.24, 2.57], "Si98": [10.89, 7.21, 0.93], "Si99": [6.84, 7.2, 4.36], "Si100": [6.62, 3.7, 2.58], "Si101": [10.59, 2.44, 8.05], "Si102": [8.58, 5.79, 1.21], "Si103": [3.05, 5.69, 7.61], "Si104": [5.96, 10.59, 0.13], "Si105": [7.14, 1.05, 9.25], "Si106": [7.87, 4.06, 8.36], "Si107": [10.3, 4.21, 4.35], "Si108": [3.53, 1.07, 5.26], "Si109": [7.45, 4.24, 5.35], "Nb110": [0.44, 8.53, 8.6]}}, "gap_in_hse06_ev": 4.63, "gap_in_r2scan_ev": 3.72, "levels": [{"charges": "+1/0", "above_valence_edge_in_hse06_ev": 2.78, "below_conduction_edge_in_hse06_ev": 1.85, "above_valence_edge_in_r2scan_ev": 2.26}, {"charges": "0/−1", "above_valence_edge_in_hse06_ev": 3.46, "below_conduction_edge_in_hse06_ev": 1.17, "above_valence_edge_in_r2scan_ev": 2.84}], "vertical_levels": [{"from_charge": "+1", "to_charge": "0", "above_valence_edge_in_hse06_ev": 3.71, "below_conduction_edge_in_hse06_ev": 0.93}, {"from_charge": "0", "to_charge": "+1", "above_valence_edge_in_hse06_ev": 1.8, "below_conduction_edge_in_hse06_ev": 2.83}, {"from_charge": "0", "to_charge": "−1", "above_valence_edge_in_hse06_ev": 4.49, "below_conduction_edge_in_hse06_ev": 0.14}, {"from_charge": "−1", "to_charge": "0", "above_valence_edge_in_hse06_ev": 2.4, "below_conduction_edge_in_hse06_ev": 2.23}], "u_by_charge_in_hse06_ev": {"0": 0.68}, "states_in_hse06": [{"charge": "+1", "unpaired_electrons": 0, "lowest_of_the_charges_tried_at_fermi_levels": "below 2.78 eV", "formation_energy_in_r2scan_ev": 0.89, "correction_included_in_hse06_ev": 0.06, "bonds_of_the_added_Nb": "O at 1.89, O at 1.92, N at 1.93, O at 2.10, O at 2.10, N at 2.39 Å", "unpaired_electrons_tried_in_either_method": [0], "starts": {"HSE06": 1, "r²SCAN": 8}, "largest_force_ev_per_angstrom": 0.008, "relaxed_positions_of_atoms_that_moved_over_0.15_angstrom": {"Hf17": [4.73, 8.27, 8.76], "O60": [1.99, 8.39, 9.56], "O65": [6.61, 8.08, 8.5], "O85": [0.19, 10.63, 10.79]}}, {"charge": "0", "unpaired_electrons": 1, "carriers": "on or beside the defect", "lowest_of_the_charges_tried_at_fermi_levels": "above 2.78 eV and below 3.46 eV", "formation_energy_in_r2scan_ev": 3.15, "bonds_of_the_added_Nb": "O at 1.94, N at 2.01, O at 2.03, O at 2.15, O at 2.15, N at 2.42 Å", "atoms_with_most_spin": [{"atom": "Nb110", "spin": 0.73}], "unpaired_electrons_tried_in_either_method": [1], "starts": {"HSE06": 1, "r²SCAN": 9}, "largest_force_ev_per_angstrom": 0.03, "relaxed_positions_of_atoms_that_moved_over_0.15_angstrom": {"O72": [0.18, 10.57, 8.29], "O75": [9.21, 8.82, 8.37], "O85": [0.2, 10.68, 10.84]}}, {"charge": "−1", "unpaired_electrons": 2, "carriers": "on or beside the defect", "lowest_of_the_charges_tried_at_fermi_levels": "above 3.46 eV", "formation_energy_in_r2scan_ev": 5.99, "correction_included_in_hse06_ev": 0.23, "bonds_of_the_added_Nb": "O at 2.05, N at 2.10, O at 2.14, O at 2.18, O at 2.24, N at 2.35 Å", "atoms_with_most_spin": [{"atom": "Nb110", "spin": 1.3}], "other_minima": [{"uncorrected_energy_over_this_in_hse06_ev": 0.2, "unpaired_electrons": 0}], "unpaired_electrons_tried_in_either_method": [0, 2], "starts": {"HSE06": 2, "r²SCAN": 15}, "largest_force_ev_per_angstrom": 0.024, "relaxed_positions_of_atoms_that_moved_over_0.15_angstrom": {"O68": [10.8, 6.5, 7.65], "O72": [0.17, 10.56, 8.34], "O75": [9.13, 8.8, 8.36], "O85": [0.25, 10.72, 10.87], "Nb110": [0.39, 8.35, 8.52]}}]}